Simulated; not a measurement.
{"material": "VB on ZnO(0001)", "family": "contacts to zinc oxide and gallium oxide", "design": {"semiconductor": "ZnO", "face": "(0001)", "contact": "VB"}, "name": "VB on ZnO(0001)", "semiconductor": "ZnO", "semiconductor_face": "(0001)", "contact": "VB", "contact_structure": "relaxed from COD 2107291", "contact_space_group": "Cmcm", "spin": "none, so any magnetic order is left out", "terminating_element": null, "segregated_element": null, "method": "Periodic cells of alternating semiconductor and contact, each with two interfaces and its own orientation of the contact, which takes the strain. The learned potential PET-MAD chose each cell's endings and arrangement. Our DFT code then relaxed all but the semiconductor's middle in r²SCAN (PAW, 480 eV). A barrier joins r²SCAN's Fermi level to the bulk's HSE06 band edges through the electrostatic potential in that middle, with spin–orbit coupling in the valence edge. It is the named face's, and the interface energy is the mean of that face's and the opposite one's. The interface energy is against the bulk semiconductor and the strained contact, whose strain energy is the learned potential's, at the chemical potentials given, which are in the middle of any range that is left free, and against the pure element for any added atoms. That with no reservoir has each cell at the potentials that favour it least, of those that the two crystals allow. A relaxation has settled once its forces are under 0.12 eV/Å and the next step promises under 0.03 eV, or once they are under 0.35 eV/Å and two steps have gained under 0.03 eV.", "check_against_measurements": {"summary": "This method failed its comparison with measurements on such contacts. Against published electron barriers of 28 contacts on ZnO and β-Ga₂O₃, it was 0.57 eV off (root mean square), and 0.28 eV too low on average. The difference between two contacts was 0.75 eV off, which is worse than the 0.25 eV of predicting none, as it makes barriers vary with the metal far more than measured ones do. Compounds and interface energies are unchecked. That comparison came before the search was made to favour stoichiometric faces, and a rerun of most of its cases was still worse than predicting none. The calculated gaps of ZnO and β-Ga₂O₃ are only 2.50 and 4.19 eV, against a measured 3.35 (as quoted in Allen's thesis, University of Canterbury, 2008) and 4.88 (as quoted by Mock et al., Physical Review B 96, 245205, 2017), so hole barriers are probably too low. So these values are this method's, and aren't known to be a real contact's.", "properties": {}}, "notes": ["on this polar face the barrier is rough, as the potential's slope in the semiconductor's middle is followed in a straight line to the face", "every interface is clean and at 0 K; the search lets the outer 3 to 4 Å of each crystal mix, which for a reactive metal can take up most or all of the contact, as that may be only 11 Å thick", "the search is short and can miss the lowest arrangement, and the barriers have no image lowering or band bending", "the k-mesh is shifted to leave out the zone's centre, so states at a band's very edge aren't sampled; a negative barrier means that the Fermi level lies in the band, and its size is rough", "VASP supplied the band edges' small steps from the k-mesh to the true extrema, and the spin–orbit shift", "in choosing the cells, any more or less O than a stoichiometric face has was priced at whichever end of the semiconductor's range of chemical potentials favours it least", "the search could add or remove outer atoms, so the element that meets the contact needn't be the one that usually ends this face"], "caution": "Some of these results are doubtful; see the notes after them.", "electron_barrier_eV": -0.34, "hole_barrier_eV": 2.84, "hse06_band_gap_eV": 2.5, "interface_energy_J_per_m2": -0.59, "interface_energy_with_no_reservoir_J_per_m2": 2.5, "values_are": "means over the cells", "cells_without_a_result": 0, "barrier_standard_error_eV": 0.27, "barrier_standard_error_is": "from the 0.27 eV by which such a contact's cells usually scatter", "chemical_potentials_against_the_elements_eV": {"Zn": -1.64, "O": -1.64, "V": -0.92, "B": -0.92}, "cells": [{"contact_face": "(021)", "contact_strains_percent": [0.3, -3.9], "area_angstrom2": 72.7, "formula": "B50O73V61Zn62", "electron_barrier_eV": -0.34, "hole_barrier_eV": 2.84, "interface_energy_J_per_m2": -0.59, "rough_electron_barrier_at_the_opposite_face_eV": -0.02, "k_mesh": [4, 2, 1], "largest_force_eV_per_angstrom": 0.057, "relaxation_settled": true, "thickest_mixed_layer_angstrom": 0.4, "contact_atoms": 111, "contact_atoms_over_3.6_angstrom_from_the_semiconductors": 66, "structure_from_the_learned_potential": {"lattice_angstrom": [[-6.478, 0.0, 0.0], [3.239, -11.219, 0.0], [-1.069, 2.389, 35.661]], "species": ["V", "V", "V", "V", "V", "V", "V", "V", "V", "V", "B", "B", "B", "B", "B", "B", "B", "B", "B", "B", "V", "V", "V", "V", "V", "V", "V", "V", "V", "V", "O", "O", "O", "O", "O", "O", "O", "O", "Zn", "Zn", "Zn", "Zn", "Zn", "Zn", "O", "O", "O", "O", "O", "O", "O", "O", "Zn", "Zn", "Zn", "Zn", "Zn", "Zn", "Zn", "Zn", "O", "O", "O", "O", "O", "O", "O", "O", "Zn", "Zn", "Zn", "Zn", "Zn", "Zn", "Zn", "Zn", "O", "O", "O", "O", "O", "O", "O", "O", "Zn", "Zn", "Zn", "Zn", "Zn", "Zn", "Zn", "Zn", "O", "O", "O", "O", "O", "O", "O", "O", "Zn", "Zn", "Zn", "Zn", "Zn", "Zn", "Zn", "Zn", "O", "O", "O", "O", "O", "O", "O", "O", "Zn", "Zn", "Zn", "Zn", "Zn", "Zn", "Zn", "Zn", "O", "O", "O", "O", "O", "O", "O", "O", "Zn", "Zn", "Zn", "Zn", "Zn", "Zn", "Zn", "Zn", "Zn", "O", "O", "O", "O", "O", "O", "Zn", "O", "Zn", "Zn", "Zn", "Zn", "O", "Zn", "Zn", "V", "O", "O", "O", "O", "O", "O", "O", "O", "O", "V", "V", "V", "V", "V", "V", "V", "V", "V", "V", "B", "B", "B", "B", "B", "B", "B", "B", "B", "B", "V", "V", "V", "V", "V", "V", "V", "V", "V", "V", "B", "B", "B", "B", "B", "B", "B", "B", "B", "B", "V", "V", "V", "V", "V", "V", "V", "V", "V", "V", "B", "B", "B", "B", "B", "B", "B", "B", "B", "B", "V", "V", "V", "V", "V", "V", "V", "V", "V", "V", "B", "B", "B", "B", "B", "B", "B", "B", "B", "B"], "cartesian_positions_angstrom": [[0.22, -6.282, -14.881], [2.158, -8.524, -14.877], [-2.369, -10.764, -14.874], [-1.72, -4.03, -14.862], [-3.655, -1.795, -14.865], [-2.301, -6.663, -14.633], [-0.362, -8.909, -14.634], [-4.235, -4.42, -14.629], [0.295, -2.181, -14.635], [1.584, -11.156, -14.634], [0.233, -4.27, -13.865], [-4.318, -6.512, -13.873], [-2.376, -8.743, -13.858], [-0.428, -10.988, -13.865], [-1.702, -2.016, -13.806], [0.928, -7.651, -13.318], [-0.993, -5.403, -13.322], [-3.608, -9.886, -13.315], [-4.887, -0.913, -13.312], [-2.94, -3.14, -13.273], [-4.927, -2.975, -12.472], [-2.932, -5.21, -12.415], [-0.334, -0.697, -12.443], [-1.006, -7.422, -12.386], [0.933, -9.694, -12.384], [-3.616, -7.84, -12.24], [0.958, -5.654, -12.225], [-1.651, -10.097, -12.254], [-2.975, -1.085, -12.249], [-0.969, -3.418, -12.224], [0.616, -3.997, -11.172], [-2.05, -8.513, -11.123], [-3.965, -6.233, -11.193], [-0.199, -10.783, -11.102], [-0.178, -6.598, -10.841], [-2.053, -4.385, -10.878], [1.724, -8.848, -10.858], [-6.148, 0.024, -10.774], [-3.372, -3.166, -10.168], [-1.406, -1.218, -10.12], [-4.646, -1.109, -10.138], [-0.814, -5.152, -9.617], [-3.215, -9.466, -9.838], [0.609, -7.844, -9.594], [-3.317, -3.722, -8.285], [-1.565, -0.947, -8.233], [-4.808, -0.945, -8.207], [-1.551, -6.428, -8.165], [1.553, -6.688, -8.143], [0.089, -9.196, -8.184], [-0.114, -3.876, -8.183], [-3.144, -9.378, -7.975], [0.04, -11.113, -7.643], [-4.974, -2.875, -7.597], [-1.68, -2.865, -7.528], [-1.537, -8.293, -7.514], [-3.297, -5.652, -7.701], [0.1, -5.675, -7.296], [-6.414, -0.083, -7.459], [1.726, -8.465, -7.291], [-1.6, -8.388, -5.546], [-3.258, -5.597, -5.656], [-4.886, -2.808, -5.616], [1.652, -8.431, -5.392], [0.005, -5.597, -5.4], [-1.656, -2.794, -5.573], [0.007, -11.201, -5.644], [0.012, -0.033, -5.521], [-3.171, -9.382, -4.88], [1.666, -6.526, -4.87], [-0.026, -3.69, -4.888], [-0.014, -9.364, -4.888], [-1.672, -6.52, -4.897], [-3.275, -3.757, -4.925], [-4.813, -0.955, -4.916], [-1.647, -0.927, -4.906], [-3.239, -9.35, -2.929], [1.619, -6.545, -2.929], [0.0, -3.74, -2.929], [0.0, -9.35, -2.929], [-1.619, -6.545, -2.929], [-3.239, -3.74, -2.929], [-4.858, -0.935, -2.929], [-1.619, -0.935, -2.929], [-1.619, -8.415, -2.296], [-3.239, -5.61, -2.296], [-4.858, -2.805, -2.296], [1.619, -8.415, -2.296], [0.0, -5.61, -2.296], [-1.619, -2.805, -2.296], [0.0, -11.219, -2.296], [0.0, 0.0, -2.296], [-1.619, -8.415, -0.316], [-3.239, -5.61, -0.316], [-4.858, -2.805, -0.316], [1.619, -8.415, -0.316], [0.0, -5.61, -0.316], [-1.619, -2.805, -0.316], [0.0, -11.219, -0.316], [0.0, 0.0, -0.316], [-3.239, -9.35, 0.316], [1.619, -6.545, 0.316], [0.0, -3.74, 0.316], [0.0, -9.35, 0.316], [-1.619, -6.545, 0.316], [-3.239, -3.74, 0.316], [-4.858, -0.935, 0.316], [-1.619, -0.935, 0.316], [-3.239, -9.35, 2.296], [1.619, -6.545, 2.296], [0.0, -3.74, 2.296], [0.0, -9.35, 2.296], [-1.619, -6.545, 2.296], [-3.239, -3.74, 2.296], [-4.858, -0.935, 2.296], [-1.619, -0.935, 2.296], [-1.619, -8.415, 2.929], [-3.239, -5.61, 2.929], [-4.858, -2.805, 2.929], [1.619, -8.415, 2.929], [0.0, -5.61, 2.929], [-1.619, -2.805, 2.929], [0.0, -11.219, 2.929], [0.0, 0.0, 2.929], [-1.64, -8.432, 4.919], [-3.237, -5.659, 4.896], [-4.86, -2.807, 4.959], [1.592, -8.385, 4.92], [-0.007, -5.628, 4.908], [-1.588, -2.8, 4.881], [-0.009, -11.2, 4.965], [0.017, 0.032, 4.976], [-3.279, -9.276, 5.557], [1.609, -6.523, 5.586], [-0.028, -3.79, 5.52], [-0.01, -9.295, 5.546], [-1.612, -6.566, 5.55], [-3.19, -3.789, 5.397], [-4.856, -0.94, 5.499], [-1.615, -0.953, 5.456], [-4.78, -3.103, 7.794], [-1.598, -6.625, 7.51], [-3.084, -3.811, 7.35], [-0.009, -9.282, 7.566], [-1.609, -0.993, 7.454], [-3.379, -9.23, 7.57], [1.63, -6.401, 7.557], [0.122, -11.138, 7.912], [-4.812, -1.003, 7.725], [3.149, -11.113, 7.912], [-1.671, -8.425, 8.24], [-3.153, -5.627, 8.152], [1.512, -8.193, 8.341], [-0.03, -3.788, 7.51], [-1.614, -2.848, 8.199], [-0.082, -5.647, 8.359], [-4.726, -1.261, 9.778], [0.192, -0.228, 9.837], [0.039, -7.353, 9.778], [-3.919, -2.91, 9.738], [-2.017, -5.081, 9.811], [-1.349, -2.477, 10.152], [-3.247, -0.102, 10.067], [0.589, -4.75, 10.168], [2.565, -7.054, 10.193], [-2.053, -9.05, 10.184], [-2.795, -5.842, 11.211], [-0.81, -8.035, 11.219], [1.661, -3.63, 11.252], [1.069, -6.302, 11.298], [-0.284, -1.381, 11.274], [-0.909, -4.068, 11.295], [-2.213, 0.882, 11.311], [-4.886, 0.6, 11.318], [-2.822, -1.862, 11.31], [2.994, -8.472, 11.403], [-4.825, -1.579, 12.165], [1.029, -8.349, 12.284], [-0.915, -6.106, 12.283], [-0.313, 0.674, 12.3], [-2.873, -3.871, 12.275], [2.368, -5.011, 12.768], [-2.153, -7.248, 12.791], [0.422, -2.76, 12.771], [-1.524, -0.507, 12.787], [-0.222, -9.472, 12.796], [0.372, -4.829, 13.583], [2.319, -7.068, 13.601], [-1.577, -2.588, 13.58], [-3.526, -0.335, 13.577], [-2.223, -9.306, 13.609], [-0.204, -7.451, 13.826], [-2.154, -5.211, 13.815], [-4.102, -2.959, 13.792], [0.441, -0.719, 13.799], [1.727, -9.693, 13.851], [0.376, -2.807, 14.589], [-1.573, -0.567, 14.599], [2.319, -5.048, 14.6], [-0.276, -9.541, 14.611], [-2.212, -7.295, 14.612], [-0.844, -3.933, 15.198], [-2.792, -1.691, 15.197], [1.101, -6.174, 15.209], [-4.734, 0.552, 15.207], [3.043, -8.42, 15.216], [-4.79, -1.525, 15.994], [-0.255, 0.717, 16.006], [-2.845, -3.767, 15.995], [1.042, -8.255, 16.01], [-0.9, -6.01, 16.003], [-3.421, -6.39, 16.213], [1.113, -4.145, 16.203], [-1.478, -8.638, 16.216], [-0.831, -1.904, 16.201], [-2.776, 0.335, 16.21], [-0.888, -3.983, 17.001], [-2.832, -1.743, 17.001], [1.056, -6.227, 17.008], [-4.775, 0.5, 17.007], [2.999, -8.474, 17.012], [-2.113, -5.113, 17.603], [-4.056, -2.87, 17.601], [-0.17, -7.359, 17.607], [0.479, -0.63, 17.605], [1.773, -9.605, 17.609], [0.422, -2.708, 18.396], [-1.523, -0.466, 18.4], [2.364, -4.949, 18.398], [-0.227, -9.442, 18.403], [-2.171, -7.194, 18.403], [1.786, -7.576, 18.611], [-0.157, -5.33, 18.606], [3.732, -9.821, 18.612], [-2.099, -3.086, 18.604], [-4.039, -0.843, 18.608], [-2.157, -5.166, 19.406], [-4.096, -2.922, 19.406], [-0.214, -7.412, 19.408], [0.44, -0.682, 19.408], [1.731, -9.658, 19.41], [-3.379, -6.29, 20.005], [1.16, -4.049, 20.001], [-1.433, -8.539, 20.004], [-0.781, -1.808, 20.002], [-2.726, 0.436, 20.016]]}, "structure_relaxed_in_r2scan": {"lattice_angstrom": [[-6.478, 0.0, 0.0], [3.239, -11.219, 0.0], [-1.038, 2.439, 35.656]], "species": ["V", "V", "V", "V", "V", "V", "V", "V", "V", "V", "B", "B", "B", "B", "B", "B", "B", "B", "B", "B", "V", "V", "V", "V", "V", "V", "V", "V", "V", "V", "O", "O", "O", "O", "O", "O", "O", "O", "Zn", "Zn", "Zn", "Zn", "Zn", "Zn", "O", "O", "O", "O", "O", "O", "O", "O", "Zn", "Zn", "Zn", "Zn", "Zn", "Zn", "Zn", "Zn", "O", "O", "O", "O", "O", "O", "O", "O", "Zn", "Zn", "Zn", "Zn", "Zn", "Zn", "Zn", "Zn", "O", "O", "O", "O", "O", "O", "O", "O", "Zn", "Zn", "Zn", "Zn", "Zn", "Zn", "Zn", "Zn", "O", "O", "O", "O", "O", "O", "O", "O", "Zn", "Zn", "Zn", "Zn", "Zn", "Zn", "Zn", "Zn", "O", "O", "O", "O", "O", "O", "O", "O", "Zn", "Zn", "Zn", "Zn", "Zn", "Zn", "Zn", "Zn", "O", "O", "O", "O", "O", "O", "O", "O", "Zn", "Zn", "Zn", "Zn", "Zn", "Zn", "Zn", "Zn", "Zn", "O", "O", "O", "O", "O", "O", "Zn", "O", "Zn", "Zn", "Zn", "Zn", "O", "Zn", "Zn", "V", "O", "O", "O", "O", "O", "O", "O", "O", "O", "V", "V", "V", "V", "V", "V", "V", "V", "V", "V", "B", "B", "B", "B", "B", "B", "B", "B", "B", "B", "V", "V", "V", "V", "V", "V", "V", "V", "V", "V", "B", "B", "B", "B", "B", "B", "B", "B", "B", "B", "V", "V", "V", "V", "V", "V", "V", "V", "V", "V", "B", "B", "B", "B", "B", "B", "B", "B", "B", "B", "V", "V", "V", "V", "V", "V", "V", "V", "V", "V", "B", "B", "B", "B", "B", "B", "B", "B", "B", "B"], "cartesian_positions_angstrom": [[0.187, -6.314, -14.872], [2.124, -8.556, -14.867], [-2.404, -10.797, -14.872], [-1.756, -4.066, -14.858], [-3.687, -1.826, -14.856], [-2.321, -6.691, -14.629], [-0.382, -8.935, -14.632], [-4.262, -4.44, -14.622], [0.264, -2.207, -14.62], [1.563, -11.19, -14.632], [0.207, -4.302, -13.874], [-4.34, -6.534, -13.875], [-2.399, -8.771, -13.86], [-0.453, -11.015, -13.863], [-1.733, -2.044, -13.81], [0.9, -7.678, -13.325], [-1.025, -5.431, -13.332], [-3.638, -9.908, -13.327], [-4.917, -0.944, -13.317], [-2.977, -3.17, -13.268], [-4.984, -3.007, -12.477], [-2.962, -5.22, -12.416], [-0.393, -0.707, -12.468], [-1.025, -7.439, -12.396], [0.912, -9.714, -12.365], [-3.648, -7.863, -12.257], [0.93, -5.676, -12.25], [-1.694, -10.136, -12.276], [-2.996, -1.102, -12.261], [-0.999, -3.465, -12.266], [0.566, -4.034, -11.153], [-2.063, -8.519, -11.143], [-3.991, -6.263, -11.195], [-0.201, -10.753, -11.099], [-0.196, -6.614, -10.845], [-2.095, -4.409, -10.867], [1.733, -8.872, -10.841], [-6.144, 0.039, -10.762], [-3.334, -3.111, -10.182], [-1.421, -1.143, -10.136], [-4.656, -1.094, -10.163], [-0.763, -5.116, -9.655], [-3.186, -9.457, -9.834], [0.649, -7.814, -9.605], [-3.299, -3.701, -8.275], [-1.549, -0.924, -8.227], [-4.796, -0.935, -8.198], [-1.53, -6.41, -8.153], [1.565, -6.673, -8.119], [0.11, -9.184, -8.165], [-0.097, -3.865, -8.159], [-3.124, -9.358, -7.96], [0.05, -11.102, -7.653], [-4.955, -2.86, -7.606], [-1.666, -2.841, -7.539], [-1.514, -8.273, -7.523], [-3.278, -5.635, -7.74], [0.103, -5.657, -7.291], [-6.397, -0.065, -7.466], [1.741, -8.455, -7.286], [-1.589, -8.38, -5.536], [-3.249, -5.591, -5.654], [-4.878, -2.803, -5.605], [1.662, -8.426, -5.378], [0.014, -5.594, -5.384], [-1.649, -2.787, -5.567], [0.016, -11.194, -5.635], [0.022, -0.027, -5.514], [-3.159, -9.374, -4.887], [1.678, -6.519, -4.877], [-0.019, -3.684, -4.897], [-0.004, -9.356, -4.896], [-1.667, -6.512, -4.906], [-3.266, -3.752, -4.937], [-4.804, -0.949, -4.925], [-1.637, -0.919, -4.915], [-3.239, -9.35, -2.929], [1.619, -6.545, -2.929], [0.0, -3.74, -2.929], [0.0, -9.35, -2.929], [-1.619, -6.545, -2.929], [-3.239, -3.74, -2.929], [-4.858, -0.935, -2.929], [-1.619, -0.935, -2.929], [-1.619, -8.415, -2.296], [-3.239, -5.61, -2.296], [-4.858, -2.805, -2.296], [1.619, -8.415, -2.296], [0.0, -5.61, -2.296], [-1.619, -2.805, -2.296], [0.0, -11.219, -2.296], [0.0, 0.0, -2.296], [-1.619, -8.415, -0.316], [-3.239, -5.61, -0.316], [-4.858, -2.805, -0.316], [1.619, -8.415, -0.316], [0.0, -5.61, -0.316], [-1.619, -2.805, -0.316], [0.0, -11.219, -0.316], [0.0, 0.0, -0.316], [-3.239, -9.35, 0.316], [1.619, -6.545, 0.316], [0.0, -3.74, 0.316], [0.0, -9.35, 0.316], [-1.619, -6.545, 0.316], [-3.239, -3.74, 0.316], [-4.858, -0.935, 0.316], [-1.619, -0.935, 0.316], [-3.239, -9.35, 2.296], [1.619, -6.545, 2.296], [0.0, -3.74, 2.296], [0.0, -9.35, 2.296], [-1.619, -6.545, 2.296], [-3.239, -3.74, 2.296], [-4.858, -0.935, 2.296], [-1.619, -0.935, 2.296], [-1.619, -8.415, 2.929], [-3.239, -5.61, 2.929], [-4.858, -2.805, 2.929], [1.619, -8.415, 2.929], [0.0, -5.61, 2.929], [-1.619, -2.805, 2.929], [0.0, -11.219, 2.929], [0.0, 0.0, 2.929], [-1.637, -8.437, 4.905], [-3.233, -5.666, 4.881], [-4.857, -2.808, 4.941], [1.591, -8.384, 4.907], [-0.002, -5.629, 4.894], [-1.58, -2.798, 4.864], [-0.009, -11.206, 4.946], [0.027, 0.027, 4.96], [-3.279, -9.276, 5.569], [1.611, -6.523, 5.608], [-0.026, -3.791, 5.533], [-0.007, -9.299, 5.565], [-1.605, -6.568, 5.555], [-3.182, -3.789, 5.387], [-4.848, -0.946, 5.544], [-1.611, -0.951, 5.47], [-4.761, -3.135, 7.795], [-1.58, -6.637, 7.5], [-3.06, -3.823, 7.321], [-0.007, -9.294, 7.561], [-1.605, -0.996, 7.449], [-3.384, -9.233, 7.563], [1.641, -6.395, 7.561], [0.124, -11.149, 7.953], [-4.802, -1.02, 7.689], [3.162, -11.118, 7.927], [-1.672, -8.44, 8.245], [-3.133, -5.633, 8.158], [1.51, -8.183, 8.394], [-0.024, -3.792, 7.504], [-1.61, -2.856, 8.207], [-0.084, -5.656, 8.4], [-4.75, -1.299, 9.834], [0.187, -0.248, 9.828], [0.046, -7.36, 9.78], [-3.968, -2.942, 9.688], [-2.028, -5.102, 9.803], [-1.353, -2.498, 10.149], [-3.275, -0.098, 10.046], [0.584, -4.774, 10.166], [2.566, -7.056, 10.187], [-2.037, -9.064, 10.176], [-2.801, -5.866, 11.218], [-0.838, -8.022, 11.223], [1.652, -3.632, 11.267], [1.076, -6.313, 11.318], [-0.297, -1.39, 11.302], [-0.902, -4.072, 11.314], [-2.214, 0.834, 11.321], [-4.939, 0.598, 11.32], [-2.829, -1.915, 11.304], [2.968, -8.499, 11.427], [-4.818, -1.583, 12.176], [1.011, -8.367, 12.282], [-0.914, -6.111, 12.296], [-0.325, 0.663, 12.318], [-2.875, -3.89, 12.279], [2.365, -5.011, 12.782], [-2.158, -7.245, 12.81], [0.422, -2.763, 12.789], [-1.534, -0.518, 12.809], [-0.235, -9.478, 12.782], [0.358, -4.842, 13.595], [2.303, -7.078, 13.6], [-1.591, -2.597, 13.59], [-3.539, -0.341, 13.587], [-2.241, -9.31, 13.616], [-0.2, -7.452, 13.829], [-2.143, -5.216, 13.823], [-4.089, -2.96, 13.8], [0.446, -0.721, 13.811], [1.721, -9.691, 13.857], [0.376, -2.809, 14.592], [-1.578, -0.572, 14.608], [2.317, -5.054, 14.601], [-0.289, -9.539, 14.611], [-2.218, -7.297, 14.614], [-0.845, -3.928, 15.202], [-2.797, -1.687, 15.204], [1.1, -6.172, 15.212], [-4.738, 0.559, 15.211], [3.041, -8.412, 15.222], [-4.797, -1.521, 15.998], [-0.264, 0.722, 16.006], [-2.852, -3.765, 15.997], [1.034, -8.252, 16.007], [-0.907, -6.008, 16.004], [-3.414, -6.382, 16.22], [1.121, -4.137, 16.205], [-1.472, -8.63, 16.224], [-0.824, -1.9, 16.206], [-2.773, 0.342, 16.213], [-0.888, -3.979, 16.999], [-2.833, -1.738, 17.002], [1.056, -6.221, 17.008], [-4.778, 0.506, 17.006], [2.997, -8.467, 17.01], [-2.11, -5.099, 17.607], [-4.054, -2.859, 17.607], [-0.167, -7.345, 17.612], [0.478, -0.614, 17.609], [1.773, -9.59, 17.61], [0.416, -2.696, 18.397], [-1.529, -0.455, 18.4], [2.361, -4.938, 18.4], [-0.233, -9.43, 18.405], [-2.174, -7.179, 18.405], [1.794, -7.56, 18.618], [-0.148, -5.316, 18.608], [3.736, -9.81, 18.619], [-2.091, -3.074, 18.609], [-4.036, -0.828, 18.613], [-2.153, -5.153, 19.405], [-4.096, -2.907, 19.406], [-0.212, -7.398, 19.408], [0.439, -0.665, 19.409], [1.73, -9.647, 19.406], [-3.374, -6.268, 20.005], [1.162, -4.026, 20.0], [-1.432, -8.517, 20.006], [-0.779, -1.787, 19.996], [-2.724, 0.453, 20.014]]}}], "notes_on_the_results": {"notes": ["in cell 1 one or more of the contact's atoms have at least four O neighbours, as in their oxide, which the mixed layer's thickness can miss; the barrier is that of this reacted interface", "in cell 1 the two interfaces together hold much more O than the semiconductor's formula gives, as the search could add and remove atoms; a real contact with less O to draw on could have another barrier", "at electron barriers under 0.37 eV the Fermi level is inside r²SCAN's own conduction band, whose electrons may hold the barrier up", "a negative interface energy may mean that the two crystals gain by reacting, or may come from where a free chemical potential was put in its range. The barrier is that of the arrangements found, and another search could give a different one", "the search could add or remove atoms at the chemical potentials given, as if from a reservoir, and the interface energy includes what that gained; had the two crystals been their only source, with pure elements left over, the same cells would give 2.50 J/m², or less if those elements reacted in turn"]}, "run_times": ["structure search with the learned potential PET-MAD, 8 runs (119 to 246 atoms): 440 to 1,432 s each on 16 vCPUs (AMD EPYC, Intel Xeon).", "r²SCAN relaxation in our DFT code (246 atoms): 586 s on 16 vCPUs (AMD EPYC).", "r²SCAN single point in our DFT code (246 atoms): 645 s on 16 vCPUs (AMD EPYC)."]}